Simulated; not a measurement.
{"formula": "MoSb4O12", "space_group": "I4/mmm", "property": "Mössbauer parameters", "of": {"nucleus": "121Sb"}, "method": {"name": "r²SCAN", "program": "dft", "known_error": "In our tests its isomer shifts missed 16 measured ones by 0.5 mm/s on average, and its quadrupole couplings missed 83 measured ones of various elements, three of them Sb's, by 10% in the median."}, "notes": ["The parameters are for atoms at rest. Velocities are for the γ ray of 37.13 keV. They are calculated without the U, on the structure and in the magnetic order that r²SCAN+U gave. The coupling is eQVzz, for the ground level's tabulated quadrupole moment Q of −543 mb (Stone, IAEA, INDC(NDS)-0833, 2021).", "The hyperfine field rests on the calculated magnetic order, leaves out its orbital and dipolar parts, and isn't given as a value. At Sb in Pd₂MnSb it was 15% too large (Phys. Rev. C 13, OSTI 7362589).", "The isomer shift is against InSb, from the density at the nucleus by a straight line that is fitted to the measured shifts of 16 sites. In our tests that line put InSb itself at +0.47 mm/s, and not at zero. How well it ranks similar crystals hasn't been tested.", "Spin–orbit coupling is left out, which can move the gradients at and beside Sb. In our tests it moved some heavy elements' by next to nothing, and Bi's in Bi₂Se₃ by over half.", "The gradients are those of the magnetic state, whose order, uneven filling of the orbitals or slight distortion can give a site a gradient or an asymmetry that the structure's symmetry forbids.", "The remaining notes are on the crystal's structure and ground state.", "The gap in r²SCAN+U may be too narrow, but a U on Mo or W can also open a gap in a crystal that is really a metal.", "r²SCAN+U can choose the wrong magnetic order, or give one to a crystal that really has none."], "caution": "The crystal's structure or ground state is in some doubt; see the notes after the results.", "structure": {"cell": {"a": 7.67, "c": 7.271}, "sites": [["Mo", "2a", 0, 0, 0], ["Sb", "8f", 0.25, 0.25, 0.25], ["O", "8h", 0.3087, 0.3087, 0], ["O", "16n", 0, 0.232, 0.1749]], "relaxed_in": "r²SCAN+U (U = 2.7 eV on Mo)", "starting_structure": "a calculated one from the Alexandria database"}, "values": {"sites": {"Sb": {"isomer_shift_mm_per_s": 8.33, "quadrupole_coupling_mm_per_s": 6.07, "Vzz_1e21_V_per_m2": -13.8, "asymmetry": 0.7, "Vzz_axis": "towards a neighbouring O", "contact_hyperfine_field_T": null}}}, "ground_state": {"method": "r²SCAN+U", "program": "dft", "energy_above_hull_meV_per_atom": 72, "magnetic_order": "antiferromagnetic"}, "notes_on_the_results": {"notes": ["At Sb the calculation gives a contact hyperfine field of size 0.0 to 18.5 T.", "By Löwdin's projections, Sb's valence shell holds 0.97 s and 1.71 p electrons, of which the p orbital along the axis of Vzz holds 0.57 electrons, and the two across it 0.57 each on average. These counts move charge from anions to cations, so they compare only between sites with like neighbours, and to about 0.03 electron. In our tests an imbalance of under 0.2 electron followed the gradient poorly. In a few test crystals an s electron was worth about −19 mm/s of shift, and a p electron +1.", "The remaining notes are on the crystal's structure and ground state.", "The electrons with a U may settle in several states, and this is the lowest that a search found in this cell."]}, "run_times": {"this_property": ["r²SCAN single point, 3 runs (34 atoms, spin-polarised): from 30 s (30 k-points) to 52 s (96 k-points) on 16 vCPUs (AMD EPYC), summing to 2.2 min.", "r²SCAN single point with electric field gradients (34 atoms, 96 k-points, spin-polarised): 48 s on 16 vCPUs (AMD EPYC).", "Together these used 48 vCPU-minutes."]}}